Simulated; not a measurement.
{"formula": "YPt2Zn3", "space_group": "Immm", "property": "orbital make-up of the electronic states", "method": {"name": "r²SCAN, with Löwdin's projections of the states", "program": "our DFT code", "known_error": "In our tests on 61 crystals, our DFT code and VASP agreed within 0.05 eV on a centre and 1 point on a share nine times in ten, but another choice of orbitals often changes a share by 10 to 60% of itself, and typically moves a centre by 0.1 eV, or by 0.3 for an early metal's d and 0.7 for a metal's p."}, "notes": ["Our DFT code projects the states on free atoms' orbitals, made orthogonal by Löwdin's method, and our own script averages over energy, so counts and shares are approximate.", "A shell's centre is the mean energy of the middle 80% of its filled states, over all its element's atoms, and its marks are the means around their 10% and 90% points. Its count includes its share of the bonds, so a formally empty shell has one too.", "In our tests against measurement (in arXiv:1505.05245 and arXiv:2007.11150), r²SCAN put the d states of Zn and Cd 1.6 to 3.2 eV too high.", "Energies are from the Fermi level, and states are counted down to −12 eV, or −17 for Y 4d and Zn 3d. A shell may have gaps between its marks, so its centre is a mean and needn't be a level. Weight in a distant band can pull a mark far out, and the centre too.", "Densities of states are of both spins, and are converged to about 5%, except beside narrow peaks and in dips. Those at the Fermi level are averaged over about 0.1 eV, so beside a steep edge they take in its tail.", "The d shell of Y is wide enough to take in part of the neighbours' states, so its weight in the filled states and at the Fermi level can be too high.", "These states are calculated without spin–orbit coupling, which would split Pt 5d."], "caution": "Some of these results are doubtful; see the notes after them.", "values": {"filled_shells": {"Y 4d": {"electrons_per_atom": 2.3, "centre_eV": -3.05, "lower_mark_eV": -6.2, "upper_mark_eV": -0.4}, "Pt 5d": {"electrons_per_atom": 9.3, "centre_eV": -3.44, "lower_mark_eV": -5.3, "upper_mark_eV": -2.1}, "Zn 3d": {"electrons_per_atom": 10.0, "centre_eV": -7.39, "lower_mark_eV": -7.7, "upper_mark_eV": -6.8}}, "states_at_the_fermi_level_per_eV_per_atom": 0.33, "mean_states_per_eV_per_atom_in_ranges_from_the_fermi_level": {"−1.5 to 0 eV": 0.34, "−0.3 to 0 eV": 0.37, "0 to 0.3 eV": 0.37, "0 to 1.5 eV": 0.43}, "shares_at_the_fermi_level_percent": {"Y 4d": 30, "Pt 5d": 16, "Zn 3d": 1, "the rest": 53}, "states_at_the_fermi_level_per_eV_per_atom_of_its_element": {"Y 4d": 0.59, "Pt 5d": 0.16, "Zn 3d": 0.006}}, "structure": {"cell": {"a": 3.811, "b": 8.515, "c": 13.131}, "sites": [["Y", "4i", 0, 0, 0.363], ["Pt", "4g", 0, 0.3383, 0], ["Pt", "4j", 0.5, 0, 0.1871], ["Zn", "4h", 0, 0.3561, 0.5], ["Zn", "8l", 0, 0.2068, 0.1741]], "relaxed_in": "r²SCAN", "starting_structure": "a calculated one from the Alexandria database"}, "ground_state": {"method": "r²SCAN", "program": "our DFT code", "energy_above_hull_meV_per_atom": 108, "magnetic_order": "none"}, "notes_on_the_results": {"notes": ["Within 1.5 eV of the Fermi level the density of states, per eV and atom and averaged over about 0.1 eV, is highest (0.56) at +0.70 eV. Within 1.5 eV of the Fermi level it is lowest (0.29) at −0.90 eV.", "The rest of the states lies in shells that aren't named, such as most elements' outer s, or in no orbital, as between the atoms. At the Fermi level it is so large that the named shells are a poor description. Most metals' empty p shells aren't projected on, so their neighbours' counts and shares take in part of that weight.", "The remaining notes are on the crystal's structure and ground state.", "The crystal lies 108 meV per atom above another structure of this formula, one from OQMD in space group P6/mmm."]}, "run_times": {"this_property": ["Our DFT code, r²SCAN single point with density of states (12 atoms, 10×10×10 k-mesh, 19×19×19 k-mesh for the density of states): 3.6 min on 16 vCPUs (Intel Xeon)."]}}